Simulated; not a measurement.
{"formula": "NiCu3", "space_group": "C2/m", "property": "optical response and colour of a metal", "method": {"name": "r²SCAN", "program": "dft", "known_error": "In our tests on 21 metals, its reflectance near 633 nm missed the measured one by 4 percentage points in the median, but by 19 to 28 in copper, TiN and AuAl₂, and in an earlier test by 38 in VN."}, "notes": ["The spectrum is that of independent particles, without local fields or spin–orbit coupling. The free electrons' damping isn't calculated, but taken as 0.1 eV. The transitions between bands are smeared by 0.1 eV, and their lifetimes, which would smooth peaks and dips, are left out.", "A reflectance is a flat surface's at normal incidence, and the colour is that of its mirror reflection in daylight. They and ε are means over polarisations. The film is free-standing and has that mean ε, and the sunlight is AM1.5G. The sphere is far smaller than the wavelength, and a value for a range is a mean over photon energy.", "r²SCAN puts the filled d bands of Cu too high, so any transitions from them begin too low, in a true metal by some tenths of an eV.", "The lowest plasmon is taken as the first energy at which ε₁ rises through zero with an ε₂ under 2, or under 5 if that zero is sharp. The strongest peak of energy loss can lie far higher. Over 8 eV ε₁ often grazes zero, so the plasmon can be many eV wide, and another zero could have counted. Its energy hasn't been tested against measurement."], "values": {"unscreened_plasma_energy_of_free_electrons_eV": 6.28, "least_unscreened_plasma_energy_over_polarisations_eV": 6.08, "polarisation_of_plasmon_and_onset": "none, as they are those of the mean ε", "lowest_plasmon_eV": 10.62, "interband_onset_eV": null, "reflectance_percent": {"450 nm": 59, "550 nm": 63, "633 nm": 66, "650 nm": 66}, "permittivity_at_633_nm": {"ε1": -11, "ε2": 18}, "interband_ε2": {"0.5 eV": 36, "0.75 eV": 38, "1 eV": 31, "1.25 eV": 28, "1.5 eV": 24, "2 eV": 17, "3 eV": 9.7, "5 eV": 4.8}, "plasmonic_quality_−ε1/ε2_at_633_nm": 0.59, "colour_CIELAB": {"L*": 84, "a*": 0, "b*": 4, "C*": 4}, "sunlight_absorbed_by_an_opaque_piece_percent": 31, "daylight_through_a_10_nm_film_percent": 26, "width_of_hyperbolic_range_eV": 0.0, "absorption_of_a_small_sphere_in_water_um2_per_um3": {"400 to 700 nm": 19, "700 to 1350 nm": 4.3}, "mean_interband_ε2_from_800_to_2500_nm": 31}, "structure": {"cell": {"a": 8.308, "b": 2.51, "c": 4.335, "beta": 100.17}, "sites": [["Ni", "2a", 0, 0, 0], ["Cu", "2d", 0, 0.5, 0.5], ["Cu", "4i", 0.2516, 0, 0.7526]], "relaxed_in": "r²SCAN", "starting_structure": "a calculated one from the Alexandria database"}, "ground_state": {"method": "r²SCAN", "program": "dft", "energy_above_hull_meV_per_atom": 26, "magnetic_order": "none"}, "notes_on_the_results": {"notes": ["The free electrons' plasma energy is 6.28 eV (6.5 nearly perpendicular to the bc plane, 6.2 along b and 6.1 at 3° from c). The mean ε₁ first rises through zero at 4.77 eV, but with an ε₂ of 4.2 that is too damped to count as a plasmon. With such a loss a zero counts only if its width is under a fifth of its energy, and this one's width is 1.32 eV. The lowest zero that is sharp, or has little loss, is the plasmon at 10.62 eV.", "Up to 8 eV, the mean ε₂ of the transitions between bands has a local peak of 9.6 at 5.3 eV. It is already over 1 at 0.3 eV, the lowest energy that is looked at, so no onset is given. A clear window, in which it stays under 1 just above the plasmon, is looked for only where the plasmon lies under 5 eV.", "At 633 nm, depending on the polarisation, the reflectance runs from 64 to 68%, a contrast of 4 points.", "Between 0.5 and 5 eV, a small sphere of it in water absorbs with its most prominent peak at 4.43 eV, where its cross-section for each volume is 87 μm² per μm³ and ε is −1.7 + 4.7i for the polarisation that absorbs most. The sphere's plasmon needs ε₁ near −3.5 and a small ε₂."]}, "run_times": {"this_property": ["r²SCAN single point with independent-particle optics (4 atoms, 1,470 k-points, 21 empty bands): 51 min on 4 vCPUs (AMD EPYC)."]}}